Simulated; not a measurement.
{"subject": "A step of wet etching: the Zn–O bond of Zn(OH)(H₂O)₂–OZn(OH)(H₂O)₂, attacked in water by NH₃, with 3 further water molecules", "context": "The cluster is a free molecule that stands for one site of an oxide of In, Ga, Zn or Sn, such as IGZO or ITO, with no lattice to hold it. A metal starts with at most four neighbours here, fewer than it has in many solids, and so may react far more easily than its film. Its levels include its uptake of water, which is taken to be fast, so they aren't like for like with a nonmetal's. It can take up only the case's own few waters, which it shares with any second metal, so it may still have too few. The etchant is met in ammonia and the SC-1 clean. Clusters and etchants are crossed systematically, so this needn't be a workable etch, and one step's rate isn't a film's etch rate.", "cluster_smiles": "[OH][Zn](<-[OH2])(<-[OH2])[O:2][Zn:1]([OH])(<-[OH2])<-[OH2]", "etchant_smiles": "[NH3:3]", "numbered_atoms": "1 is the centre, 2 leaves it, and 3 or an atom like it attacks. Protons on N, O, S and halogens are free to move, so the names are of the starting forms.", "total_charge": 0, "method": {"search": "A learned potential (OrbMol-v2), with a correction for the solvent that we fitted to DFT, searched at random for the complexes, intermediates and saddles, with protons passing directly or by way of the other molecules. It kept only paths on which the named etchant breaks the named bond, though a water may bind the centre too, and which leave the cluster's other bonds whole. So an attack by another of the molecules, on another bond or on a capping group may be faster. It also left out structures with a further bridge to a metal, which can be much lower. Most of that search ran on a quicker network that we taught to copy the potential, which then refined the lowest. A second search tried more of the waters on each metal, and other ways of sharing them and their protons, at the minima and saddles of the likelier paths, and a third did so again at those that then seemed to decide the barrier. DFT converged those that seemed clearly lower, and ωB97M-V chose among them. B3LYP-D4 binds each of a metal's ligands about 10 kJ/mol more weakly than ωB97M-V. That, and its liking for H₃O⁺, were then allowed for in choosing those forms, the paths and the side wells. All structures are closed shells, so no path by way of radicals, or of the solid's own electrons and holes, was searched.", "structures_and_vibrations": "B3LYP-D4 in PySCF, in a C-PCM continuum of water with SMD's radii (but at least 2 Å for metals), then converged the lowest candidates, followed each saddle downhill to both its ends by relaxations in short steps, and gave the vibrations, by differences of its forces. Its basis is def2-SVP on H to F, and def2-TZVP on heavier atoms without the main groups' f functions, with diffuse functions on N, chalcogens and halogens. Every structure, vibration and energy here is from DFT or beyond. ", "energies": "Final energies are single points by PySCF, in the def2-TZVPD basis with density fitting, in SMD's continuum of water at 25 °C, with SMD18's radii for Br and I and at least 2 Å for each metal. Elements past Kr have def2's scalar-relativistic core potentials, and there is no other relativity, no spin–orbit coupling and no counterpoise correction. The second continuum is C-PCM, with 1.2 times the van der Waals radii (1.32 Å for H, and at least 2.4 Å for metals) and no surface tensions. The values in a vacuum are on the same structures. There most ions with two or more negative charges don't bind their last electrons, which only the basis holds in. CCSD(T) is a composite estimate of its basis limit in a vacuum, with ωB97M-V's solvation energy added: Hartree–Fock in quadruple zeta, MP2's correlation extrapolated from triple and quadruple zeta (both by PySCF), and Psi4's DLPNO-CCSD(T) less its local MP2 in triple zeta, with its normal cut-offs, but for a tight one on pairs and looser ones on triples. The bases are jun-cc-pV(n+d)Z for H, B to F and Al to Cl, cc-pwCVnZ for the d block, and aug-cc-pwCVnZ less its highest diffuse shell for the heavier p block, with core potentials from Cu on. The d block's outer cores and the heavier p block's d shells are correlated, and other cores are frozen. On 14 small reactions of ours, the local approximation was 0.014 eV (0.6% of their mean size) from canonical CCSD(T) on average, and at most 0.04 eV (3%), and bound every complex a little too weakly.", "charges_and_bond_orders": "Charges, Wiberg's bond orders (both in intrinsic atomic orbitals) and frontier levels are ωB97M-V's in SMD. Atoms are numbered by their lines in that point's own structure, and angles are in degrees.", "free_energies": "A free energy adds to each method's energy the zero-point and thermal terms of a rigid rotor and harmonic oscillator, with Grimme's free-rotor entropy for soft modes, at 1 mol/L. Each state is the lowest arrangement that was found for it, with no symmetry number or entropy of conformers, so values are for one bond. Changes of conformer and of hydrogen bonds, the moves of protons away from an intermediate's centre or within the reactants' and products' complexes, and a metal's uptake of water are all taken to be fast.", "barriers_and_rates": "The barrier is the largest rise in free energy along the path, from the separate reactants, their complex, or any intermediate that is reached before that rise's top. B3LYP-D4, with estimated thermal terms, judges which minima off the path are so reached. But where such a minimum seemed deep enough to raise the barrier, and its way in lay within about 30 kJ/mol of that top, ωB97M-V at 25 °C settles it for all methods. Every method's barrier is along the path that is lowest by ωB97M-V, which needn't be its own lowest. Rates are Eyring's, with no tunnelling or recrossing. The continuum is that of pure water at 25 °C at every temperature, which is a rough stand-in for a hot or concentrated bath, and its own entropy is counted in the energy. Bringing molecules together costs a gas's entropy here, so a barrier from the separate reactants probably grows too fast with temperature, by roughly 15 kJ/mol in 100 K, and these rates give no reliable activation energy."}, "known_errors": "These calculations missed their check against measurements, in every method. On 31 measured rates of molecules in water, ωB97M-V's barriers are 13 kJ/mol (17%) off on average, which is over a hundredfold in rate. It orders 49 of 53 clearly different pairs of molecules' rates rightly, but its differences are about as far off as the measured ones are large. Against 19 etch rates of Si, Ge and their compounds, each taken as one site's barrier, it's 27 kJ/mol (30%) off, and orders only 16 of 21 clear pairs rightly, so it doesn't predict selectivities. Its 22 activation energies are 30 kJ/mol (51%) too low on average. No molecule tested an oxidation, fluoride's attack on Si, or any bond of Si or Ge but Si–O, and nothing tested HfO₂, ZrO₂, a low-k film or any III–V compound but AlN. For metals, ωB97M-V's barriers are 15 kJ/mol (29%) too low on average for eight exchanges on dissolved Al and Ga. Against nine etch rates of metals' oxides they are 44 (54%) too low, and order only 8 of 14 clear pairs rightly. In our own tests, three new searches in place of the one, with an earlier and less thorough way of following them up, moved 102 barriers by 4 kJ/mol (6%) on average, 13 of them by over 10, and by at most 26. Converging and vibrating the structures again in a triple-zeta basis on every atom moved 21 smaller cases' barriers by 1.2 kJ/mol (1.4%) on average, and by at most 4. The forces leave out the grid's response. Adding it, on a finer grid, moved 34 structures' free energies by 0.3 kJ/mol on average (0.4% of a typical barrier), and by at most 3.", "separate_reactants": {"about": "The zero of every level is the cluster alone at 1 mol/L, and the etchant together with its waters at 1 mol/L, each in the continuum. The cluster's form has OH(Zn) and OH(Zn)(Zn) in place of the named form's O(Zn)(Zn) and OH₂(Zn), since none was found that is clearly lower by ωB97M-V. Its metal has taken up no more water there, so the other levels include any that it then binds.", "cluster": {"centre": "Zn6", "centre's_charge": 1.54, "centre's_neighbours": [{"atoms": "Zn6–O5", "group": "OH(Zn), which leaves", "length_ang": 2.0, "bond_order": 0.16, "charge": -1.17, "hydrogen_bonds_accepted": 0}, {"atoms": "Zn6–O7", "group": "OH", "length_ang": 1.952, "bond_order": 0.21, "charge": -1.08, "hydrogen_bonds_accepted": 1, "angle_from_the_leaving_atom": 105}, {"atoms": "Zn6–O8", "group": "OH₂", "length_ang": 2.078, "bond_order": 0.12, "charge": -0.81, "hydrogen_bonds_accepted": 0, "angle_from_the_leaving_atom": 111}, {"atoms": "Zn6–O9", "group": "OH", "length_ang": 1.949, "bond_order": 0.21, "charge": -1.08, "hydrogen_bonds_accepted": 1, "angle_from_the_leaving_atom": 101}], "highest_filled_eV": -10.229, "lowest_empty_eV": 0.43, "imaginary_modes_counted_as_real_per_cm": ["68i"]}, "etchant_with_its_waters": {"molecules": "NH₃ + 3 H₂O", "highest_filled_eV": -10.594, "imaginary_modes_counted_as_real_per_cm": ["14i"]}}, "mechanism": "binding first: the metal takes a new group, beside its waters or in place of one, and the bond breaks afterwards", "lowest_path_found": [{"point": "the reactants' complex", "molecules": "Zn₂H₉O₇⁻ + NH₄⁺ + 3 H₂O", "free_energy_at_25_C_kJ_per_mol": {"ωB97M-V": 0.3, "PBE0-D3(BJ)": -11.7, "r²SCAN-D4": -16.4, "LC-ωPBE-D3(BJ)": -1.0, "ωB97M-V in C-PCM": -15.3}, "energy_without_thermal_terms_by_ωB97M-V_kJ_per_mol": -82.5, "centre": "Zn6", "centre's_charge": 1.53, "centre's_neighbours": [{"atoms": "Zn6–O5", "group": "OH(Zn), which leaves", "length_ang": 2.011, "bond_order": 0.15, "charge": -1.1, "hydrogen_bonds_accepted": 1}, {"atoms": "Zn6–O7", "group": "OH", "length_ang": 1.966, "bond_order": 0.19, "charge": -1.03, "hydrogen_bonds_accepted": 2, "angle_from_the_leaving_atom": 100}, {"atoms": "Zn6–O8", "group": "OH", "length_ang": 1.935, "bond_order": 0.23, "charge": -1.1, "hydrogen_bonds_accepted": 1, "angle_from_the_leaving_atom": 113}, {"atoms": "Zn6–O9", "group": "OH₂", "length_ang": 2.073, "bond_order": 0.13, "charge": -0.88, "hydrogen_bonds_accepted": 0, "angle_from_the_leaving_atom": 102}]}, {"point": "saddle 1", "what": "Between the two ends of its descents, Zn6–N10 forms.", "unstable_mode_per_cm": "194i", "that_mode_mostly_changes": ["Zn6–N10"], "free_energy_at_25_C_kJ_per_mol": {"ωB97M-V": 17.2, "PBE0-D3(BJ)": 15.0, "r²SCAN-D4": 11.0, "LC-ωPBE-D3(BJ)": 22.8, "ωB97M-V in C-PCM": 5.6}, "energy_without_thermal_terms_by_ωB97M-V_kJ_per_mol": -56.8, "centre": "Zn6", "centre's_charge": 1.54, "centre's_neighbours": [{"atoms": "Zn6–O5", "group": "OH(Zn), which leaves", "length_ang": 1.982, "bond_order": 0.18, "charge": -1.1, "hydrogen_bonds_accepted": 1}, {"atoms": "Zn6–O7", "group": "OH", "length_ang": 1.934, "bond_order": 0.22, "charge": -1.1, "hydrogen_bonds_accepted": 1, "angle_from_the_leaving_atom": 112}, {"atoms": "Zn6–O8", "group": "OH₂", "length_ang": 2.062, "bond_order": 0.13, "charge": -0.81, "hydrogen_bonds_accepted": 0, "angle_from_the_leaving_atom": 119}, {"atoms": "Zn6–O9", "group": "OH₂", "length_ang": 2.097, "bond_order": 0.12, "charge": -0.87, "hydrogen_bonds_accepted": 0, "angle_from_the_leaving_atom": 95}, {"atoms": "Zn6–N10", "group": "NH₃", "length_ang": 2.734, "bond_order": 0.05, "charge": -0.88, "hydrogen_bonds_accepted": 1, "angle_from_the_leaving_atom": 91}]}, {"point": "intermediate 1", "what": "an intermediate with the bond whole, and a new group other than water on the metal", "molecules": "Zn₂H₁₁NO₆ + 4 H₂O", "free_energy_at_25_C_kJ_per_mol": {"ωB97M-V": -32.0, "PBE0-D3(BJ)": -40.9, "r²SCAN-D4": -42.9, "LC-ωPBE-D3(BJ)": -32.7, "ωB97M-V in C-PCM": -48.3}, "energy_without_thermal_terms_by_ωB97M-V_kJ_per_mol": -115.8, "centre": "Zn6", "centre's_charge": 1.53, "centre's_neighbours": [{"atoms": "Zn6–O5", "group": "OH(Zn), which leaves", "length_ang": 2.013, "bond_order": 0.15, "charge": -1.18, "hydrogen_bonds_accepted": 0}, {"atoms": "Zn6–O7", "group": "OH", "length_ang": 1.963, "bond_order": 0.2, "charge": -1.06, "hydrogen_bonds_accepted": 2, "angle_from_the_leaving_atom": 102}, {"atoms": "Zn6–O9", "group": "OH", "length_ang": 1.979, "bond_order": 0.18, "charge": -1.02, "hydrogen_bonds_accepted": 2, "angle_from_the_leaving_atom": 102}, {"atoms": "Zn6–N10", "group": "NH₃", "length_ang": 2.062, "bond_order": 0.19, "charge": -0.91, "hydrogen_bonds_accepted": 0, "angle_from_the_leaving_atom": 110}], "imaginary_modes_counted_as_real_per_cm": ["37i"]}, {"point": "saddle 2", "what": "Between the two ends of its descents, Zn6–O5 breaks.", "unstable_mode_per_cm": "101i", "that_mode_mostly_changes": ["O5–Zn6"], "free_energy_at_25_C_kJ_per_mol": {"ωB97M-V": 4.1, "PBE0-D3(BJ)": -2.1, "r²SCAN-D4": -7.2, "LC-ωPBE-D3(BJ)": 5.2, "ωB97M-V in C-PCM": -6.1}, "energy_without_thermal_terms_by_ωB97M-V_kJ_per_mol": -71.2, "centre": "Zn6", "centre's_charge": 1.53, "centre's_neighbours": [{"atoms": "Zn6–O5", "group": "OH(Zn), which leaves", "length_ang": 2.622, "bond_order": 0.05, "charge": -1.07, "hydrogen_bonds_accepted": 2}, {"atoms": "Zn6–O7", "group": "OH", "length_ang": 1.975, "bond_order": 0.19, "charge": -1.0, "hydrogen_bonds_accepted": 2, "angle_from_the_leaving_atom": 84}, {"atoms": "Zn6–O8", "group": "OH₂", "length_ang": 2.09, "bond_order": 0.12, "charge": -0.84, "hydrogen_bonds_accepted": 0, "angle_from_the_leaving_atom": 70}, {"atoms": "Zn6–O9", "group": "OH", "length_ang": 1.959, "bond_order": 0.21, "charge": -1.06, "hydrogen_bonds_accepted": 1, "angle_from_the_leaving_atom": 84}, {"atoms": "Zn6–N10", "group": "NH₃", "length_ang": 2.114, "bond_order": 0.16, "charge": -0.91, "hydrogen_bonds_accepted": 0, "angle_from_the_leaving_atom": 164}]}, {"point": "the products' complex", "molecules": "ZnH₆O₄ + ZnH₇NO₃ + 3 H₂O", "free_energy_at_25_C_kJ_per_mol": {"ωB97M-V": -17.0, "PBE0-D3(BJ)": -30.1, "r²SCAN-D4": -29.6, "LC-ωPBE-D3(BJ)": -21.6, "ωB97M-V in C-PCM": -26.6}, "energy_without_thermal_terms_by_ωB97M-V_kJ_per_mol": -90.6, "centre": "Zn6", "centre's_charge": 1.53, "centre's_neighbours": [{"atoms": "Zn6–O5", "group": "OH(Zn), which leaves", "length_ang": 3.765, "bond_order": 0, "charge": -1.01, "hydrogen_bonds_accepted": 2}, {"atoms": "Zn6–O7", "group": "OH", "length_ang": 1.968, "bond_order": 0.19, "charge": -1.0, "hydrogen_bonds_accepted": 2}, {"atoms": "Zn6–O8", "group": "OH₂", "length_ang": 2.039, "bond_order": 0.13, "charge": -0.89, "hydrogen_bonds_accepted": 0}, {"atoms": "Zn6–O9", "group": "OH", "length_ang": 1.952, "bond_order": 0.21, "charge": -1.07, "hydrogen_bonds_accepted": 1}, {"atoms": "Zn6–N10", "group": "NH₃", "length_ang": 2.057, "bond_order": 0.19, "charge": -0.91, "hydrogen_bonds_accepted": 0}]}], "barrier": {"at_25_C_kJ_per_mol": {"ωB97M-V": 36.1, "PBE0-D3(BJ)": 38.8, "r²SCAN-D4": 35.7, "LC-ωPBE-D3(BJ)": 37.9, "ωB97M-V in C-PCM": 42.2}, "range_over_the_methods_kJ_per_mol": 6.5, "that_range_as_percent_of_ωB97M-V's_barrier": 18, "by_ωB97M-V_it_runs": "from intermediate 1 to saddle 2", "its_parts_by_ωB97M-V_kJ_per_mol": {"energy_in_a_vacuum": 65.8, "the_continuum": -21.2, "zero_point_energy": -7.7, "thermal_enthalpy": 0.5, "minus_T_times_entropy": -1.2}, "the_same_rise_by_the_structures'_B3LYP-D4_kJ_per_mol": 40.4}, "rates": [{"celsius": 25, "barrier_by_ωB97M-V_kJ_per_mol": 36.1, "log10_of_the_rate_per_second_with_1_mol_per_L_of_etchant": {"ωB97M-V": 6.5, "PBE0-D3(BJ)": 6.0, "r²SCAN-D4": 6.5, "LC-ωPBE-D3(BJ)": 6.2, "ωB97M-V in C-PCM": 5.4}}, {"celsius": 80, "barrier_by_ωB97M-V_kJ_per_mol": 36.0, "log10_of_the_rate_per_second_with_1_mol_per_L_of_etchant": {"ωB97M-V": 7.5, "PBE0-D3(BJ)": 7.1, "r²SCAN-D4": 7.6, "LC-ωPBE-D3(BJ)": 7.3, "ωB97M-V in C-PCM": 6.6}}], "net_reaction": {"about": "That bond's reaction with the neutral reagent, between separate molecules in the continuum with no explicit water, each at 1 mol/L but for water, which is pure. The form of [OH][Zn](<-[OH2])(<-[OH2])[O][Zn]([OH])(<-[OH2])<-[OH2] that is used has OH(Zn) and OH(Zn)(Zn) in place of the named form's O(Zn)(Zn) and OH₂(Zn), since none was found that is clearly lower by ωB97M-V. The form of [NH2][Zn]([OH])(<-[OH2])<-[OH2] that is used has NH₃(Zn) and OH(Zn) in place of the named form's NH₂(Zn) and OH₂(Zn), since none was found that is clearly lower by ωB97M-V. Against eight measured equilibria, ωB97M-V's net reactions are 28 kJ/mol (109%) too favourable for the four in which HF replaces a borate's OH, and 6 (47%) off on average for the rest.", "smiles": "N + [OH][Zn](<-[OH2])(<-[OH2])[O][Zn]([OH])(<-[OH2])<-[OH2] >> [NH2][Zn]([OH])(<-[OH2])<-[OH2] + [OH][Zn]([OH])(<-[OH2])<-[OH2]", "free_energy_at_25_C_kJ_per_mol": {"ωB97M-V": 22.0, "PBE0-D3(BJ)": 28.4, "r²SCAN-D4": 33.0, "LC-ωPBE-D3(BJ)": 22.2, "CCSD(T)": 15.0, "ωB97M-V in C-PCM": 51.1}, "energy_without_thermal_terms_by_ωB97M-V_kJ_per_mol": 51.1}, "other_saddles_or_held_points": {"about": "These are the structures' own B3LYP-D4 energies, with no thermal terms, above the reactants' complex. None is on the paths above.", "list": [{"between": ["intermediate 1", "an intermediate with the bond whole, and a new group other than water on the metal"], "is_a_saddle": true, "energy_kJ_per_mol": 20.0, "changing_bonds_ang": ["O–H 1.23", "O–H 1.17", "O–H 1.20", "O–H 1.25"]}, {"between": ["the products' complex", "an intermediate with the bond whole, and a new group other than water on the metal"], "is_a_saddle": false, "energy_kJ_per_mol": 32.6, "changing_bonds_ang": ["O–Zn 3.48"]}]}, "starts_in_the_search": 9687, "series": ["Zn(OH)(H₂O)₂ bound to a metal through O, in which what changes is the group that leaves", "Zn(OH)(H₂O)₂–OZn(OH)(H₂O)₂ with each etchant"], "structures_ang": {"the separate cluster": ["O -0.605 -3.624 -0.699", "Zn -0.295 -1.828 -0.171", "O -1.988 -0.972 0.653", "O 0.930 -1.546 1.468", "O 0.403 -0.329 -1.268", "Zn 0.330 1.320 -0.140", "O -1.556 1.515 0.321", "O 0.944 2.981 -1.228", "O 1.636 0.887 1.240", "H 0.027 -3.891 -1.382", "H -2.810 -1.234 0.212", "H -1.909 0.059 0.555", "H 1.707 -2.126 1.479", "H 1.834 2.918 -1.614", "H -1.686 2.044 1.121", "H -0.098 -0.233 -2.091", "H 0.359 3.230 -1.963", "H 1.492 1.397 2.049", "H 1.285 -0.569 1.457"], "the reactants' complex": ["O 3.279 1.146 1.814", "Zn 2.116 1.335 0.282", "O 0.428 2.164 1.203", "O 2.468 2.330 -1.361", "O 1.205 -0.342 -0.399", "Zn -0.356 0.171 -1.559", "O -1.454 1.144 -0.249", "O -1.067 -1.309 -2.583", "O 0.474 1.647 -2.753", "N -2.747 -2.539 -0.919", "O -2.361 -0.839 1.304", "O 1.202 0.584 3.443", "O 0.292 -1.529 1.820", "H 3.937 0.449 1.681", "H 0.416 1.730 2.084", "H -0.383 1.820 0.691", "H 2.559 3.281 -1.205", "H -2.110 -0.049 0.745", "H -2.082 1.760 -0.651", "H -2.101 -2.079 -1.653", "H -1.503 -0.999 -3.391", "H 0.783 1.320 -3.612", "H 1.318 1.995 -2.245", "H -3.714 -2.556 -1.256", "H -2.689 -1.974 -0.036", "H -2.447 -3.501 -0.733", "H 1.823 -0.913 -0.878", "H -1.486 -1.177 1.601", "H 2.054 0.751 2.950", "H 0.856 -0.229 3.015", "H 0.665 -1.154 0.971", "H 0.625 -2.436 1.880"], "saddle 1": ["O 2.806 0.652 1.469", "Zn 1.827 0.469 -0.186", "O 0.436 1.966 -0.466", "O 2.636 0.376 -1.972", "O 0.535 -1.100 -0.113", "Zn -0.688 -0.981 -1.668", "O -1.403 0.802 -1.893", "O -1.614 -2.696 -2.342", "O 0.830 -1.005 -3.115", "N -2.830 -1.531 -0.060", "O -0.730 -0.797 2.279", "O 1.035 1.155 3.289", "O -0.519 2.886 1.916", "H 3.489 1.334 1.396", "H 0.061 2.316 0.382", "H -0.344 1.595 -1.003", "H 3.491 -0.077 -1.955", "H -0.172 -0.142 2.749", "H -2.289 0.897 -1.517", "H -2.237 -2.772 -1.588", "H -1.064 -3.498 -2.335", "H 0.578 -0.580 -3.950", "H 1.617 -0.449 -2.727", "H -3.321 -2.349 0.313", "H -3.556 -0.873 -0.351", "H -2.349 -1.107 0.738", "H 1.018 -1.939 -0.102", "H -0.262 -0.928 1.416", "H 1.434 1.243 4.167", "H 1.795 0.983 2.631", "H -0.256 3.805 2.072", "H 0.045 2.345 2.526"], "intermediate 1": ["O 1.564 -1.494 -2.474", "Zn 0.704 -1.445 -0.757", "O -1.346 -1.283 -0.891", "O 0.879 -3.144 0.385", "O 1.222 -0.021 0.487", "Zn -0.313 0.920 1.388", "O -0.742 2.336 0.097", "O 0.952 0.890 -3.366", "O -1.648 -0.528 1.575", "N 0.289 1.621 3.231", "O -1.550 1.104 -2.129", "O 1.674 2.439 -1.131", "O -0.435 -2.604 2.590", "H 1.200 -2.203 -3.025", "H -1.512 -0.448 -1.414", "H -2.495 -0.241 1.943", "H 0.368 -3.028 1.248", "H 0.525 -3.944 -0.036", "H -1.199 3.104 0.465", "H 1.217 1.018 -4.288", "H 1.213 -0.055 -3.115", "H -1.626 -1.041 0.052", "H 1.130 2.201 3.163", "H -0.428 2.193 3.686", "H 1.669 0.679 -0.023", "H 0.507 0.854 3.873", "H -0.728 1.090 -2.667", "H -1.305 1.630 -1.313", "H 0.784 2.521 -0.697", "H 1.488 1.963 -1.969", "H -1.085 -3.274 2.850", "H -0.973 -1.810 2.264"], "saddle 2": ["O -2.117 0.465 2.701", "Zn -2.548 -0.432 0.894", "O -4.228 -1.344 0.835", "O -2.449 1.280 -0.251", "O -0.866 -1.309 0.408", "Zn 1.006 0.458 0.908", "O 0.049 1.564 -0.420", "O 1.856 -1.245 0.042", "O 0.379 0.271 2.755", "N 2.861 1.459 1.069", "O 2.843 -0.444 -2.314", "O -1.122 -1.829 -2.176", "O 0.352 0.437 -2.831", "H -2.502 0.000 3.459", "H -0.175 -0.387 -2.706", "H -4.925 -0.788 1.209", "H -2.807 1.162 -1.144", "H -1.431 1.467 -0.362", "H 0.352 2.482 -0.393", "H 1.014 -1.692 -0.167", "H 2.278 -1.023 -0.835", "H -1.070 0.406 2.804", "H 0.811 0.918 3.331", "H 3.320 1.539 0.158", "H 2.765 2.409 1.436", "H 3.512 0.968 1.686", "H 3.093 -1.141 -2.940", "H -1.027 -1.704 -1.183", "H -0.665 -2.659 -2.374", "H -0.760 -2.082 0.981", "H 1.953 -0.114 -2.623", "H 0.247 0.910 -1.958"], "the products' complex": ["O -1.825 -0.034 2.753", "Zn -2.423 -0.754 0.935", "O -4.230 -1.370 1.139", "O -2.326 1.029 -0.084", "O -1.034 -1.853 0.100", "Zn 1.192 1.051 0.992", "O 0.063 1.817 -0.427", "O 1.331 -0.939 0.570", "O 0.423 1.087 2.785", "N 3.130 1.720 0.827", "O 2.713 -0.905 -1.771", "O -1.304 -1.432 -2.507", "O 0.636 0.539 -2.715", "H -1.817 -0.707 3.450", "H -0.062 -0.158 -2.720", "H -4.421 -2.070 0.499", "H -2.740 0.977 -0.959", "H -1.361 1.376 -0.242", "H 0.112 2.783 -0.458", "H 0.409 -1.340 0.388", "H 1.855 -1.051 -0.264", "H -0.886 0.438 2.781", "H 0.314 1.994 3.106", "H 3.525 1.480 -0.086", "H 3.206 2.736 0.927", "H 3.744 1.306 1.534", "H 2.775 -1.727 -2.279", "H -1.207 -1.654 -1.533", "H -1.091 -2.249 -2.980", "H -1.125 -2.785 0.345", "H 1.991 -0.376 -2.212", "H 0.435 1.069 -1.893"]}, "run_times": ["search by a learned potential (OrbMol-v2) plus a model of solvation (32 atoms): 968 s on 32 vCPUs (Intel Xeon).", "convergence of saddles, with the descents to their ends, by B3LYP-D4 in C-PCM water, in PySCF, 5 runs (32 atoms): 674 to 1,294 s each on 16 vCPUs (AMD EPYC).", "relaxation of the lowest candidates by B3LYP-D4 in C-PCM water, in PySCF, 4 runs (32 atoms): 276 to 734 s each on 16 vCPUs (AMD EPYC, Intel Xeon).", "search by a learned potential (OrbMol-v2) plus a model of solvation, 11 runs (11 to 32 atoms): 44 to 2,381 s each on 16 vCPUs (AMD EPYC, Intel Xeon).", "vibrations by B3LYP-D4 in C-PCM water, in PySCF, 6 runs (32 atoms): 1,166 to 1,835 s each on 32 vCPUs (AMD EPYC, Intel Xeon).", "def2-TZVPD single points in PySCF, in four functionals in SMD water, and in ωB97M-V also in C-PCM and a vacuum, 8 runs (32 atoms): 880 to 1,255 s each on 8 vCPUs (AMD EPYC, Intel Xeon).", "relaxation of the lowest candidates by B3LYP-D4 in C-PCM water, in PySCF (19 atoms): 254 s on 8 vCPUs (AMD EPYC).", "vibrations by B3LYP-D4 in C-PCM water, in PySCF (19 atoms): 961 s on 16 vCPUs (AMD EPYC).", "relaxation of the lowest candidates by B3LYP-D4 in C-PCM water, in PySCF, 4 runs (4 to 13 atoms): 19 to 191 s each on 4 vCPUs (AMD EPYC, Intel Xeon).", "vibrations by B3LYP-D4 in C-PCM water, in PySCF, 4 runs (4 to 13 atoms): 12 to 225 s each on 4 vCPUs (AMD EPYC).", "search by a learned potential (OrbMol-v2) plus a model of solvation (4 atoms): 14 s on 4 vCPUs (AMD EPYC).", "def2-TZVPD single points in PySCF, in four functionals in SMD water, and in ωB97M-V also in C-PCM and a vacuum, 5 runs (4 to 19 atoms): 14 to 429 s each on 4 vCPUs (AMD EPYC)."]}